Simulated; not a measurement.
{"formula": "V2FePd8", "space_group": "C2/m", "property": "magnetic ground state among collinear orders", "method": {"name": "r²SCAN", "program": "dft", "known_error": "On metals of V to Ni other than oxides and halides in our tests, it told rightly whether a magnet has a net moment or is an antiferromagnet in 82 of 96, made strong magnets' net moments 14% too large on average, and gave moments to 13 of 22 that have no magnetic order. Its competing phases and elements may have used any of our builds. Put on one zero, their energies agreed within 0.13 meV per atom in nine of ten, but about one magnetic run in fifty ended in another state."}, "notes": ["The moments are spins alone, and a site's is that within a sphere whose radius is about 0.4 of its atom's shortest bond.", "A label such as Pd1 counts that element's sites, in the structure's order.", "Moments that are too large can reverse the polarisation's sign, as they do in iron.", "r²SCAN puts the magnetic metals Cr, Fe and Co too low in energy beside many of their compounds, so one that has been made can seem unstable, most of all where that element is among its competing phases.", "In our tests r²SCAN made most magnetic metals' net moments too large, a few by over half. A weak moment can be several times too large, and even a large one may not be real."], "caution": "Some of these results are doubtful; see the notes after them.", "values": {"magnetic_order": "ferrimagnetic", "kind_of_order_is_decided_in_this_method": true, "net_moment_μB_per_formula_unit": 0.13, "magnetisation_T": 0.009, "site_moments_μB": {"V": -1.68, "Fe": 3.51, "Pd1": 0.03, "Pd2": 0.13, "Pd3": 0.03, "Pd4": 0.14}, "spin_polarisation_at_fermi_level_percent": -50, "list_of_orders": [{"order": "the ground state's order (spins opposed in none of the V–V pairs at 2.84 Å, all of the Fe–V pairs at 3.84 Å and none of the V–V pairs at 4.65 Å)", "energy_meV_per_magnetic_atom": -49}, {"order": "spins opposed in all of the V–V pairs at 2.84 Å, none of the Fe–V pairs at 3.84 Å and all of the V–V pairs at 4.65 Å", "energy_meV_per_magnetic_atom": -35}, {"order": "spins opposed in none of the V–V pairs at 2.84 Å, none of the Fe–V pairs at 3.84 Å and all of the V–V pairs at 4.65 Å", "energy_meV_per_magnetic_atom": -25}, {"order": "parallel spins", "energy_meV_per_magnetic_atom": 0}]}, "structure": {"cell": {"a": 13.866, "b": 3.916, "c": 6.112, "beta": 105.65}, "sites": [["V", "4i", 0.2774, 0, 0.3562], ["Fe", "2a", 0, 0, 0], ["Pd", "4i", 0.0969, 0, 0.455], ["Pd", "4i", 0.1796, 0, 0.917], ["Pd", "4i", 0.3564, 0, 0.8027], ["Pd", "4i", 0.4558, 0, 0.2645]], "relaxed_in": "r²SCAN", "starting_structure": "a calculated one from the Alexandria database"}, "ground_state": {"method": "r²SCAN", "program": "dft", "energy_above_hull_meV_per_atom": 34}, "notes_on_the_results": {"notes": ["By their coarse meshes of k-points, the list's energies can be several meV off.", "The polarisation is averaged over about 0.1 eV, and is negative since it favours the minority spin.", "Spins are parallel out to 2.87 Å, and opposed in all of the Fe–V pairs at 3.88 Å and in none of the Fe–Fe pairs at 3.92 Å.", "This is the lowest state found from 14 collinear starts. The list's distances and energies, per V or Fe atom, are from rougher runs with fewer k-points, on the structure relaxed from parallel spins. With the two compared states relaxed and with the full k-points, this state lies 55 meV per V or Fe atom below parallel spins. The list leaves out further states, from −21 up."]}}